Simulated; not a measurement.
{"formula": "CsH", "space_group": "Fm-3m", "property": "band gap under pressure", "method": {"name": "r²SCAN+rVV10, from cells of slightly less and more volume with the shape and atoms relaxed, at 0 K", "program": "dft", "known_error": "In our tests of r²SCAN on nine mostly stiff crystals without moments, the gap's dE/d ln V was on average 1.0 eV from the measured one and its dE/dP 7 meV per GPa, though a soft crystal's error per GPa can be many times that."}, "notes": ["The remaining notes are on the crystal's structure and ground state.", "A real form can lie above another if it is made at high pressure or temperature. DFT can also misrank two forms, as r²SCAN puts rutile above anatase, and hcp Co above bcc.", "The gap in r²SCAN+rVV10 is typically 20 to 30% too narrow, by our tests."], "values": {"gap_slope_with_pressure_meV_per_GPa": -118, "gap_slope_with_log_volume_eV": 1.24, "least_direct_gap_slope_with_log_volume_eV": 1.24, "hydrostatic_bulk_modulus_GPa": 10.5}, "measured": ["The measured bulk modulus is 8 ± 0.7 GPa, from its volume under pressure (quoted by Kuzovnikov et al., Angewandte Chemie International Edition, 2026).", "A bulk modulus that is fitted to volumes under pressure depends on how fast the fit lets it rise with pressure, and can be off by several per cent. At room temperature it also tends to lie below its value at 0 K.", "Measured: bulk modulus 8 GPa (powder, high-pressure X-ray diffraction).", "Measured: bulk modulus 8 GPa (NaCl structure)."], "structure": {"cell": {"a": 6.288}, "sites": [["Cs", "4a", 0, 0, 0], ["H", "4b", 0.5, 0.5, 0.5]], "relaxed_in": "r²SCAN+rVV10", "starting_structure": "a measured one from the Crystallography Open Database"}, "ground_state": {"method": "r²SCAN+rVV10", "program": "dft", "energy_above_hull_meV_per_atom": 6, "band_gap_eV": 2.55, "magnetic_order": "none"}, "notes_on_the_results": {"notes": ["With 2% less and more volume (steps of 0.02 in ln V), and the shape and atoms relaxed, the pressure changes by +0.22 and −0.20 GPa, which is a bulk modulus of 10.5 GPa.", "The r²SCAN+rVV10 gap changes by −26 meV when squeezed and by +24 meV when stretched, so dE/d ln V is 1.24 eV and dE/dP is −118.0 meV per GPa.", "The gap stays direct, so the least direct gap has nearly the same slope.", "The remaining notes are on the crystal's structure and ground state.", "The crystal lies 6 meV per atom above another structure of this formula, one from the Materials Project in space group Pm-3m."]}, "run_times": {"this_property": ["r²SCAN+rVV10 relaxation in a fixed cell, 3 runs (2 atoms, 9×9×9 k-mesh, 1 step): 4 to 5 s each on 4 vCPUs (AMD EPYC), summing to 13 s.", "r²SCAN+rVV10 single point with band energies, 3 runs (2 atoms, 5×5×5 k-mesh, bands at 33 k-points): 4 to 5 s each on 4 vCPUs (AMD EPYC), summing to 13 s.", "Together these used 1.7 vCPU-minutes."]}}